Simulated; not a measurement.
{"material": "amorphous SiO₂/largely crystalline HfO₂ with an oxide layer of 75% Ta and 25% Ce", "family": "dipole layers between amorphous silica and largely crystalline hafnia", "design": {"dopant": "Ce", "codopant": "Ta", "share": 75}, "added_cations_1e14_per_cm2": {"Ce": 1.81, "Ta": 5.44}, "method": "Learned potentials made this structure. NEP89 quenched the two films, and PET-MAD relaxed them, and then, with every mass set to 25 u, melted the middle of the stack at 5000 K, held it at 3200 K for 4.5 ps, cooled it to 1400 K in 9 ps and then to 100 K, and relaxed it. r²SCAN at 500 eV (PAW, Γ point, dipole correction) then relaxed it for up to 12 steps, towards 0.12 eV/Å. Atoms tagged 0 stayed where the potentials put them, and those tagged 2 moved as one body. The undoped stacks' and crystalline oxides' values were calculated beforehand in the DFT code, with the same PAW files. A threshold shift is the vacuum step of a blank, which is the same stack with a layer of HfO₂, less this stack's.", "check_against_measurements": "This method missed its check: for six elements, differences between mean shifts were 0.32 V off, where 0.25 was allowed and predicting no change gives 0.44. That supports a large change's direction, and not its size. The other quantities are unchecked. No measured shift was compared for Ce.", "limits": "There is no silicon channel, gate metal or fixed charge, and the layer was put at the interface by hand. The potentials have no explicit long-range electrostatics. PET-MAD's energies favour large dipoles more than r²SCAN's do, so it probably exaggerates differences between layers. The slab's free faces can set its gap. The melt's height is fixed by an assumed volume for each oxide, which the added thickness mostly repeats.", "note": "This is one small glass. Its step scatters from glass to glass by 0.6 to 1.2 V, depending on the layer, so only the mean of many is a prediction. A state's shares are as the DFT code divides it among the atoms, and another division would give other shares.", "zero_of_the_shifts": "The blank only adds HfO₂ to HfO₂, which should shift nothing, yet its vacuum step lies 0.26 ± 0.05 V from that of the stack with no layer, for an unknown cause. So the zero of these shifts is unsure by about that much, and those from the blank were mostly more negative than the measured ones.", "threshold_shift_of_all_cells_V": {"mean": -0.377, "standard_error": 0.063, "cells": 125, "mean_from_the_stack_with_no_layer": -0.113}, "r2SCAN": {"vacuum_step_hafnia_less_silica_eV": -0.618, "slab_gap_eV": 0.737, "highest_filled_state_shares": {"O": 0.95, "Si": 0.0, "Hf": 0.04, "Ta": 0.0, "Ce": 0.0}, "lowest_empty_state_shares": {"O": 0.04, "Si": 0.0, "Hf": 0.0, "Ta": 0.0, "Ce": 0.96}, "threshold_shift_V": -0.966, "largest_force_left_eV_per_angstrom": 0.092, "dopants": {"Ce": {"effective_coordination_number": 5.33, "oxygen_bond_angstrom": 2.256, "share_of_its_oxygens_on_Si": 0.2, "share_of_its_oxygens_on_Hf": 0.8}, "Ta": {"effective_coordination_number": 5.26, "oxygen_bond_angstrom": 1.954, "share_of_its_oxygens_on_Si": 0.21, "share_of_its_oxygens_on_Hf": 0.71}}, "Si_O_Si_bridges": 44, "oxygens_on_one_Si": 8, "O_O_bonds": 0}, "structure_from_the_learned_potentials": {"cell_angstrom": [10.5, 10.5, 30.0], "elements": "O O Si O O O O Si O O O Si O O O Si O Si Si O O O O O O O Si O Si Si O O O Si O O Si O Si O Si O O O O Si O O Si O Si O O O O Si O O Si O O Si Si O O Si Si O Si Si O O O Hf O Hf O Hf Hf Hf Hf Hf O O O O O Hf O O O O O O O Hf O Hf O Hf O Hf O O Hf O Hf O Hf O O O Hf O O O O Hf O O O O O Hf O Hf Hf O O O Hf O Hf O O O O Hf O Hf O O O O O O Ta Ce O O O O Ta O Ta O O Ce O O O O O O Ta O O Ta O Ta O", "tags": "011101100111100111110100110110010101000001100110000011000111101100001101111222121222221211121211222122211122121111222122121211211211111122222121111111111111111111111111111", "positions_angstrom": [[8.967, 6.445, 8.425], [9.964, 8.211, 14.961], [0.846, 3.189, 12.081], [5.08, 6.735, 9.994], [9.405, 0.626, 8.311], [8.275, 6.462, 13.23], [9.099, 4.863, 10.465], [9.169, 3.607, 6.556], [5.308, 5.463, 5.597], [5.546, 2.887, 13.44], [8.171, 10.221, 10.417], [7.627, 7.522, 12.166], [3.611, 7.848, 11.844], [7.286, 8.563, 8.189], [1.901, 3.538, 7.838], [0.744, 0.266, 12.276], [8.008, 2.281, 10.548], [2.009, 4.336, 9.261], [9.587, 10.252, 9.65], [2.761, 9.374, 9.832], [4.008, 9.13, 7.678], [3.577, 4.75, 9.4], [6.119, 5.39, 8.03], [0.86, 5.498, 9.098], [3.744, 0.247, 11.67], [10.374, 0.062, 13.619], [3.455, 10.267, 8.673], [7.022, 4.236, 11.838], [3.016, 9.305, 11.43], [6.698, 5.622, 6.478], [3.082, 10.198, 5.516], [0.104, 0.323, 10.764], [2.336, 0.606, 7.849], [7.658, 0.911, 11.357], [7.866, 4.524, 6.131], [1.427, 1.721, 12.42], [9.377, 0.523, 6.684], [7.292, 7.122, 6.122], [1.704, 3.716, 6.235], [3.676, 7.601, 5.382], [1.979, 0.696, 6.254], [1.674, 9.449, 12.294], [6.041, 7.432, 12.368], [3.804, 6.419, 7.562], [4.608, 0.813, 9.196], [0.486, 4.116, 14.825], [6.105, 0.628, 11.438], [8.884, 2.026, 6.232], [8.414, 7.812, 9.099], [9.402, 3.874, 8.141], [4.685, 5.792, 8.753], [0.396, 0.261, 6.107], [1.522, 3.601, 10.65], [1.192, 4.129, 13.365], [2.661, 4.949, 5.672], [9.754, 5.168, 9.046], [0.123, 4.007, 5.874], [9.714, 3.207, 12.19], [5.461, 3.796, 12.125], [4.627, 5.221, 12.138], [7.936, 7.415, 10.599], [7.172, 8.71, 6.555], [8.436, 3.658, 11.288], [4.75, 2.799, 11.012], [8.358, 9.813, 6.186], [4.127, 9.036, 6.061], [3.829, 6.07, 5.979], [2.122, 2.226, 5.678], [4.799, 6.764, 11.597], [4.756, 1.182, 10.806], [5.762, 9.239, 5.889], [9.78, 8.712, 9.206], [3.754, 2.835, 18.546], [5.514, 1.715, 15.006], [6.833, 7.18, 20.646], [3.872, 9.513, 23.083], [0.37, 5.632, 24.563], [2.119, 1.677, 24.186], [3.159, 7.152, 18.178], [7.368, 4.269, 23.093], [5.668, 5.493, 20.309], [2.12, 6.929, 24.191], [9.11, 5.679, 22.612], [7.372, 8.077, 24.618], [9.108, 0.429, 22.6], [0.37, 8.075, 24.614], [3.743, 9.436, 21.019], [0.37, 4.266, 23.088], [7.592, 9.563, 20.809], [1.915, 8.23, 19.502], [6.675, 2.726, 16.581], [5.623, 8.399, 22.802], [8.164, 0.969, 12.882], [2.119, 5.678, 22.608], [9.108, 6.92, 17.079], [7.991, 7.436, 19.054], [7.367, 2.824, 24.616], [7.369, 9.515, 23.083], [9.116, 3.153, 22.8], [9.111, 4.011, 20.305], [9.119, 8.399, 22.799], [0.369, 9.514, 23.085], [7.364, 0.382, 24.558], [7.644, 0.892, 18.446], [7.31, 10.036, 17.057], [5.333, 0.479, 17.024], [9.116, 1.678, 24.186], [5.618, 3.152, 22.802], [2.097, 10.362, 20.196], [5.621, 5.681, 22.61], [9.076, 2.121, 20.324], [7.206, 5.438, 15.805], [0.471, 1.425, 16.942], [3.7, 8.467, 16.721], [3.871, 0.379, 24.556], [2.121, 3.15, 22.797], [0.37, 2.822, 24.609], [9.144, 0.208, 20.054], [5.617, 0.43, 22.598], [3.87, 8.074, 24.614], [7.348, 4.47, 21.008], [2.12, 8.399, 22.799], [6.099, 3.75, 18.93], [5.621, 6.928, 24.196], [4.366, 3.222, 15.727], [5.643, 1.753, 18.603], [5.618, 1.675, 24.186], [9.924, 5.334, 15.14], [3.947, 4.434, 20.89], [0.362, 0.382, 24.556], [5.619, 9.006, 20.306], [0.251, 0.57, 18.731], [2.308, 3.59, 19.985], [9.616, 6.243, 19.631], [4.043, 0.392, 14.885], [2.042, 1.792, 20.44], [7.367, 5.632, 24.574], [9.119, 6.93, 24.195], [3.867, 2.822, 24.616], [3.87, 4.266, 23.09], [2.117, 0.427, 22.603], [0.507, 4.308, 20.953], [3.87, 5.632, 24.565], [1.177, 3.362, 18.118], [5.443, 0.479, 19.937], [10.356, 2.782, 15.502], [7.162, 4.325, 17.396], [0.233, 5.387, 17.565], [8.175, 8.907, 12.792], [8.862, 4.028, 18.172], [6.776, 5.972, 18.42], [4.506, 7.145, 19.662], [3.347, 10.293, 16.59], [1.324, 9.95, 16.405], [10.367, 8.699, 16.718], [7.577, 8.42, 15.461], [6.458, 8.74, 18.387], [0.949, 6.957, 20.798], [1.694, 4.584, 15.836], [2.353, 1.716, 16.47], [3.108, 0.013, 18.45], [7.101, 0.405, 15.104], [9.089, 9.07, 18.288], [3.691, 5.368, 17.42], [3.079, 3.624, 16.908], [1.189, 7.377, 17.136], [1.837, 5.714, 19.205], [8.435, 6.71, 15.116], [0.264, 9.577, 20.944], [8.629, 10.088, 14.175], [9.342, 10.474, 16.171]]}, "structure_after_r2SCAN": {"cell_angstrom": [10.5, 10.5, 30.0], "elements": "O O Si O O O O Si O O O Si O O O Si O Si Si O O O O O O O Si O Si Si O O O Si O O Si O Si O Si O O O O Si O O Si O Si O O O O Si O O Si O O Si Si O O Si Si O Si Si O O O Hf O Hf O Hf Hf Hf Hf Hf O O O O O Hf O O O O O O O Hf O Hf O Hf O Hf O O Hf O Hf O Hf O O O Hf O O O O Hf O O O O O Hf O Hf Hf O O O Hf O Hf O O O O Hf O Hf O O O O O O Ta Ce O O O O Ta O Ta O O Ce O O O O O O Ta O O Ta O Ta O", "tags": "011101100111100111110100110110010101000001100110000011000111101100001101111222121222221211121211222122211122121111222122121211211211111122222121111111111111111111111111111", "positions_angstrom": [[8.967, 6.445, 8.425], [10.173, 8.374, 14.921], [0.881, 3.243, 12.096], [5.082, 6.754, 9.981], [9.405, 0.626, 8.311], [8.378, 6.595, 13.245], [9.118, 4.892, 10.477], [9.169, 3.607, 6.556], [5.308, 5.463, 5.597], [5.534, 3.022, 13.483], [8.307, 10.254, 10.494], [7.648, 7.604, 12.184], [3.647, 7.879, 11.855], [7.286, 8.563, 8.189], [1.901, 3.538, 7.838], [0.806, 0.328, 12.223], [8.034, 2.329, 10.525], [2.013, 4.344, 9.255], [9.663, 10.258, 9.64], [2.779, 9.387, 9.85], [4.008, 9.13, 7.678], [3.584, 4.748, 9.396], [6.119, 5.39, 8.03], [0.86, 5.498, 9.098], [3.79, 0.272, 11.685], [10.343, 0.16, 13.497], [3.455, 10.267, 8.673], [7.052, 4.265, 11.853], [3.055, 9.334, 11.444], [6.698, 5.622, 6.478], [3.082, 10.198, 5.516], [0.251, 0.357, 10.678], [2.336, 0.606, 7.849], [7.688, 0.961, 11.333], [7.866, 4.524, 6.131], [1.484, 1.781, 12.429], [9.377, 0.523, 6.684], [7.292, 7.122, 6.122], [1.704, 3.716, 6.235], [3.676, 7.601, 5.382], [1.979, 0.696, 6.254], [1.722, 9.504, 12.321], [6.071, 7.413, 12.374], [3.804, 6.419, 7.562], [4.608, 0.813, 9.196], [0.636, 4.33, 14.839], [6.154, 0.587, 11.324], [8.884, 2.026, 6.232], [8.414, 7.812, 9.099], [9.402, 3.874, 8.141], [4.685, 5.792, 8.753], [0.396, 0.261, 6.107], [1.54, 3.618, 10.649], [1.246, 4.232, 13.34], [2.661, 4.949, 5.672], [9.754, 5.168, 9.046], [0.123, 4.007, 5.874], [9.749, 3.229, 12.198], [5.483, 3.843, 12.117], [4.629, 5.246, 12.107], [7.966, 7.472, 10.62], [7.172, 8.71, 6.555], [8.465, 3.685, 11.301], [4.816, 2.801, 11.023], [8.358, 9.813, 6.186], [4.127, 9.036, 6.061], [3.829, 6.07, 5.979], [2.122, 2.226, 5.678], [4.82, 6.787, 11.586], [4.792, 1.19, 10.792], [5.762, 9.239, 5.889], [9.789, 8.712, 9.188], [3.977, 3.246, 18.678], [5.704, 2.011, 15.132], [7.148, 7.609, 20.668], [4.151, 10.026, 23.174], [0.65, 6.145, 24.654], [2.398, 2.19, 24.277], [3.386, 7.557, 18.333], [7.647, 4.782, 23.184], [5.947, 5.908, 20.406], [2.4, 7.442, 24.282], [9.389, 6.193, 22.702], [7.651, 8.59, 24.709], [9.387, 0.942, 22.691], [0.649, 8.588, 24.705], [4.024, 9.885, 21.112], [0.649, 4.779, 23.179], [7.822, 10.069, 20.949], [2.157, 8.703, 19.599], [7.007, 3.0, 16.662], [5.902, 8.912, 22.893], [8.086, 1.102, 12.886], [2.398, 6.192, 22.699], [9.373, 7.18, 17.075], [8.201, 7.744, 19.004], [7.646, 3.337, 24.707], [7.648, 10.028, 23.174], [9.396, 3.666, 22.89], [9.373, 4.461, 20.401], [9.398, 8.912, 22.89], [0.648, 10.027, 23.176], [7.643, 0.895, 24.648], [7.889, 1.216, 18.519], [7.533, 10.386, 17.147], [5.532, 0.832, 17.105], [9.395, 2.192, 24.276], [5.897, 3.666, 22.893], [2.392, 10.8, 20.335], [5.9, 6.194, 22.7], [9.245, 2.583, 20.426], [7.425, 5.72, 15.888], [0.553, 1.58, 16.84], [3.929, 8.832, 16.85], [4.15, 0.892, 24.647], [2.4, 3.663, 22.888], [0.649, 3.336, 24.7], [9.348, 0.694, 20.145], [5.896, 0.943, 22.689], [4.149, 8.587, 24.704], [7.625, 4.954, 21.097], [2.399, 8.913, 22.89], [6.405, 4.065, 19.032], [5.9, 7.441, 24.287], [4.685, 3.557, 15.963], [5.806, 2.124, 18.668], [5.897, 2.188, 24.277], [10.132, 5.592, 15.141], [4.237, 4.872, 20.987], [0.641, 0.895, 24.647], [5.915, 9.42, 20.42], [0.312, 1.059, 18.686], [2.56, 4.042, 20.152], [9.88, 6.672, 19.684], [4.19, 0.744, 15.006], [2.173, 2.231, 20.477], [7.646, 6.146, 24.664], [9.398, 7.443, 24.286], [4.146, 3.335, 24.706], [4.149, 4.779, 23.181], [2.396, 0.94, 22.694], [0.752, 4.774, 21.059], [4.149, 6.145, 24.656], [1.48, 3.932, 18.308], [5.686, 0.88, 20.014], [10.465, 3.032, 15.531], [7.435, 4.604, 17.488], [0.577, 5.733, 17.612], [8.089, 9.024, 12.822], [9.154, 4.456, 18.259], [6.961, 6.302, 18.45], [4.771, 7.543, 19.76], [3.518, 10.634, 16.693], [1.518, 10.233, 16.433], [10.521, 8.924, 16.675], [7.801, 8.668, 15.499], [6.695, 9.113, 18.48], [1.136, 7.43, 20.888], [1.873, 4.764, 15.82], [2.472, 2.083, 16.59], [3.322, 0.46, 18.541], [7.244, 0.656, 15.186], [9.306, 9.362, 18.234], [3.606, 5.752, 17.477], [3.256, 3.909, 17.009], [1.416, 7.736, 17.235], [2.082, 6.207, 19.438], [8.644, 6.924, 15.107], [0.522, 10.074, 21.006], [8.629, 10.231, 14.156], [9.531, 10.695, 16.102]]}, "run_times": ["melt and quench of 2 cells with the learned potential PET-MAD, 64 runs (171 atoms): 2,213 to 5,624 s each on 4 vCPUs (AMD EPYC, Intel Xeon).", "r²SCAN relaxation, 128 runs (171 atoms): 453 to 12,162 s each on 16 vCPUs (AMD EPYC, Intel Xeon).", "HSE06 single point, 4 runs (171 atoms): 829 to 1,451 s each on 16 vCPUs (Intel Xeon)."]}